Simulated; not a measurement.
{"formula": "BaMg5As4", "space_group": "P-3m1", "property": "self-trapping of a carrier as a small polaron", "of": {"carrier": "hole"}, "method": {"name": "r²SCAN supercell at one k-point, searched from several distortions in PBEsol, with the carrier's self-interaction avoided by taking its energy from an orbital of the distorted, neutral cell and its forces from a run with a twentieth of it", "program": "VASP 6.6.1, with our DFT code for the permittivities", "known_error": "In 34 cases in oxides and halides, of which only three were free holes, it agreed with measurement on whether a carrier traps itself."}, "notes": ["A starting distortion around a single atom was calculated for As, and for no other element.", "Only a few of the crystal's bonds and sites were distorted, so a trap elsewhere isn't ruled out.", "The remaining notes are on the crystal's structure and ground state.", "The gap in r²SCAN is typically 20 to 30% too narrow, by our tests."], "structure": {"cell": {"a": 4.373, "c": 14.499}, "sites": [["Ba", "1a", 0, 0, 0], ["Mg", "1b", 0, 0, 0.5], ["Mg", "2d", "1/3", "2/3", 0.2051], ["Mg", "2d", "1/3", "2/3", 0.6627], ["As", "2d", "1/3", "2/3", 0.3931], ["As", "2d", "1/3", "2/3", 0.8507]], "relaxed_in": "r²SCAN", "starting_structure": "a calculated one, made by putting other elements into a structure from the Materials Project or the Crystallography Open Database and relaxing it with the learned potential PET-OMat"}, "values": {"trapping_energy_eV": 0.0}, "ground_state": {"method": "r²SCAN", "program": "our DFT code", "energy_above_hull_meV_per_atom": 27, "magnetic_order": "none"}, "notes_on_the_results": {"notes": ["The supercell has 70 atoms, and its images lie 11.6 Å apart. In that cell, at one mean-value k-point, away from Γ, VASP relaxed two starting distortions with PBEsol, in which none bound the hole, and then the likeliest of them with r²SCAN. In r²SCAN, at that k-point, the undistorted cell's highest filled orbital is 88% on As and 7% on Mg, counting only what lies within spheres about the atoms.", "No self-trapped hole was found. From the likeliest starting structure it spread too far to count as localised in both functionals, even when the forces that it exerts on the atoms were artificially increased. So the trapping energy is given as 0. A large polaron, wider than the cell, isn't ruled out."]}, "run_times": {"this_property": ["Our DFT code, r²SCAN single point (10 atoms, 54 k-points): 6 s on 4 vCPUs (AMD EPYC).", "Our DFT code, r²SCAN DFPT Γ-point phonons, permittivity and Born charges with their ground state (10 atoms, 72 k-points, 300-point k-mesh for the density and further k-points of its own for the field's response): 47 s on 16 vCPUs (AMD EPYC).", "pydefect, finite-size charge corrections, 2 runs: 2 to 3 s each on 4 vCPUs (Intel Xeon)."]}}